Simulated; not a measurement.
{"formula": "Ba2DyNbO6", "space_group": "Fm-3m", "property": "surface energy and band edges", "of": {"face": "(1 0 0)", "terminations": ["O, with 2 Ba at 0.12 Å beneath it as cut", "DyNbO4, with O at 2.00 Å beneath it as cut"]}, "method": {"name": "r²SCAN on a slab, with HSE06 for the band edges that are marked so", "program": "our DFT code", "known_error": "In our tests on ten faces, ionisation energies were on average 0.4 eV off in HSE06 and 0.8 in r²SCAN, and up to 1.1 and 1.7 too low (MgO), and seven faces' affinities 0.3 and 0.4 eV off on average, and up to 0.9 and 1.2; the surface energy is untested."}, "notes": ["The band edges are the crystal's own, and leave out the face's states in the gap, which either side may hold.", "The cut breaks 22.3 Ba–O (2.99 Å), 2.8 Dy–O (2.24 Å) and 2.8 Nb–O (2.00 Å) bonds per nm², for the two new faces together.", "The slab's two sides differ, so its energy and stress are their means, and any pair of numbers is in the order of the terminations.", "The band edges leave out the 4f levels of Dy, which may really lie in the gap and set the ionisation energy or the affinity.", "The slab is bare and stoichiometric. A learned potential (PET-OMat) chose its cut and starting positions, from which r²SCAN relaxed it, with its middle held. A reconstruction may have been missed.", "The remaining notes are on the crystal's structure and ground state.", "Dy is calculated as trivalent, with its 4f electrons held in the core, so their moment and levels are left out. Its PAW file is pslibrary's, regenerated with an added f projector that was set by agreement with VASP.", "The gap in r²SCAN is usually too narrow, but the 4f levels that are left out, above all Pr's and Tb's, can really lie inside a wide gap, and make the real one narrower still."], "caution": "Some of these results are doubtful; see the notes after them.", "structure": {"cell": {"a": 8.461}, "sites": [["Ba", "8c", 0.25, 0.25, 0.25], ["Dy", "4a", 0, 0, 0], ["Nb", "4b", 0.5, 0.5, 0.5], ["O", "24e", 0.2642, 0, 0]], "relaxed_in": "r²SCAN", "starting_structure": "a calculated one from the Materials Project", "slab": {"atoms": 50, "thickness_A": 21.2, "surface_cell": {"a": 5.98, "b": 5.98, "gamma": 90.0}}}, "values": {"mean_surface_energy_J_per_m2": 1.09, "ionisation_energy_eV": [4.32, 5.55], "electron_affinity_eV": [0.79, 2.02], "ionisation_energy_hse06_eV": [4.96, 6.17], "electron_affinity_hse06_eV": [0.47, 1.68], "filled_surface_states_above_valence_top_eV": 0.67, "empty_surface_states_below_conduction_bottom_eV": 0.18, "mean_tensile_surface_stress_averaged_over_directions_N_per_m": 1.5, "outer_atoms_move_out_from_slab_middle_A": [{"O": -0.01}, {"Dy": 0.0, "Nb": -0.22, "O": -0.09}]}, "ground_state": {"method": "r²SCAN", "program": "our DFT code", "energy_above_hull_meV_per_atom": 0, "magnetic_order_without_4f_moments": "none"}, "notes_on_the_results": {"notes": ["The lowest of the face's empty states lies only 0.97 eV under the lower of the two vacuum levels. If it's on that side, it may reach well outside the face."]}, "run_times": {"this_property": ["The learned potential PET-OMat, first guess at the structure, which DFT may not use (10 atoms): 8 s on 4 vCPUs (AMD EPYC).", "The learned potential PET-OMat, screening and relaxations of candidate slabs, 3 runs (at most 128 atoms): from 83 s (1 face) to 6.8 min (7 faces) on 16 vCPUs (AMD EPYC), summing to 9.9 min.", "Our DFT code, r²SCAN single point, 6 runs (cell with vacuum): from 19 s (50 atoms, 16 k-points) to 49 s (100 atoms, 8 k-points) on 16 vCPUs, summing to 3.0 min.", "Our DFT code, r²SCAN single point, 7 runs: from 10 s (10 atoms, 96 k-points) to 52 s (40 atoms, 6 k-points, cell with vacuum) on 4 vCPUs, summing to 3.4 min.", "Our DFT code, r²SCAN relaxation in a fixed cell, 6 runs (cell with vacuum): from 11 s (30 atoms, 9 k-points, 5 steps) to 63 s (100 atoms, 6 k-points, 7 steps) on 16 vCPUs (AMD EPYC), summing to 3.1 min.", "Our DFT code, r²SCAN single point with band energies, 3 runs (cell with vacuum): from 28 s (50 atoms, 16 k-points, bands at 17 k-points) to 1.7 min (100 atoms, 8 k-points, bands at 18 k-points) on 16 vCPUs (AMD EPYC), summing to 3.0 min.", "Our DFT code, r²SCAN single point with band energies (10 atoms, 4×4×4 k-mesh, bands at 1 k-point): 6 s on 4 vCPUs (AMD EPYC).", "Our DFT code, HSE06 single point, 4 runs: from 16 s (10 atoms, 4×4×4 k-mesh) to 41 min (60 atoms, 6 k-points, cell with vacuum) on 16 vCPUs (AMD EPYC), summing to 55 min.", "Together these used 20 vCPU-hours.", "These runs were for 3 cuts of its faces together."]}}